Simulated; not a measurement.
{"formula": "Fr4AmO4", "space_group": "C2/m", "property": "Bader charges", "method": {"name": "r²SCAN+rVV10, with Bader's analysis of the density", "program": "our DFT code", "known_error": "In our tests on over 100 crystals, our DFT code's and VASP's mean charges of an element differed by 0.01 e in the median, and by about 0.3 e at most, in perchlorates, where our DFT code's match a calculation with all the electrons."}, "notes": ["A Bader charge is not an oxidation state: in a salt it's usually smaller, and in an alloy it also counts how the atoms share the space.", "Our own script averages the atoms' charges, and gives any maximum of the density on a bond between two like atoms of a non-metal or metalloid to those atoms.", "The values leave out spin–orbit coupling.", "The remaining notes are on the crystal's structure and ground state.", "Nearly all the compounds of Am and Fr from which the hull is built are copies of like elements' compounds, so a missing competing phase is likelier than usual.", "A partly filled 5f shell has several states in r²SCAN, and a calculation can end in one that is up to 0.1 eV per atom above the lowest, with another gap and another ranking of the magnetic orders. In our tests against measurement, r²SCAN bound trivalent americium too weakly, by about 0.8 eV for each Am atom, and tetravalent by 0.4. So it can make americium divalent where it really isn't.", "The ground state's moments on americium are the spins alone, without the orbital moments that spin–orbit coupling brings. In trivalent americium, the usual kind, the orbital moment cancels the spin, so americium may really have no moment.", "r²SCAN puts the filled 5f levels of americium too high and the empty ones too low, so the real gap may be much wider than r²SCAN's, as it was by 1.5 to 2 eV in our tests of three dioxides.", "r²SCAN+rVV10 can choose the wrong magnetic order, or give one to a crystal that really has none."], "caution": "The crystal's structure or ground state is in some doubt; see the notes after the results.", "values": {"mean_charges_e": {"Fr": 0.77, "Am": 2.23, "O": -1.32}, "mean_basin_volumes_Å3": {"Fr": 37.7, "Am": 17.1, "O": 15.9}}, "structure": {"cell": {"a": 13.921, "b": 3.796, "c": 10.24, "beta": 121.19}, "sites": [["Fr", "4i", 0.2079, 0, 0.8062], ["Fr", "4i", 0.4051, 0, 0.6187], ["Am", "2a", 0, 0, 0], ["O", "4i", 0.1452, 0, 0.2272], ["O", "4i", 0.4304, 0, 0.0634]], "relaxed_in": "r²SCAN+rVV10", "starting_structure": "a guess, made by putting other elements into another crystal's structure, with its cell estimated from like compounds, by learned potentials and a fit to DFT's volumes"}, "ground_state": {"method": "r²SCAN+rVV10", "program": "our DFT code", "energy_above_hull_meV_per_atom": 0, "magnetic_order": "ferromagnetic", "kind_of_order_is_decided_in_this_method": false}, "notes_on_the_results": {"notes": ["The remaining notes are on the crystal's structure and ground state.", "The magnetic order is undecided, since the lowest states are too close to rank with confidence."]}, "run_times": {"this_property": ["Our DFT code, r²SCAN+rVV10 single point with Bader charges (9 atoms, 240 k-points, spin-polarised): 83 s on 16 vCPUs (Intel Xeon)."]}}